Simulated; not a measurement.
{"formula": "LaAgOTe", "space_group": "P4/nmm", "property": "point defect", "of": {"defect": "Mg on La's site"}, "method": {"name": "HSE06 supercell at one k-point, with the atoms held where r²SCAN left them after a search in PBEsol, and corrected for its size", "program": "VASP 6.6.1, with our DFT code for the band gap and the permittivities, and pydefect 0.10.1 for the correction"}, "notes": ["Charges from +1 to −1 were calculated, in a supercell of 48 atoms whose images lie 9.5 Å apart. There, at one mean-value k-point, away from Γ, VASP relaxed seven defect structures with PBEsol, and then, with r²SCAN, the best at each charge that the defect held. A relaxation stops, often at its first step in the second functional, once it is predicted to gain under 4 meV more in the first or 8 meV in the second, and that gain is counted. One that runs out of steps may have up to 50 meV left. The size correction (after Kumagai and Oba) uses a static permittivity of 17 to 21 by axis.", "Only the nearest neighbours are listed, so longer bonds may be left out.", "A shallow level's depth isn't the hybrid's own, since the model takes its mass and permittivity from the study in r²SCAN.", "The remaining notes are on the crystal's structure and ground state.", "r²SCAN puts Cu's and Ag's filled d levels too high, so such a compound's gap is typically 0.6 to 1.1 eV too narrow, and can close.", "With spin–orbit coupling a gap in r²SCAN is usually too narrow, so it needn't be nearer the real one than the gap without."], "caution": "Some of these results are doubtful; see the notes after them.", "values": {"host_band_gap_eV": 2.4, "stable_charges": [0, -1], "transition_levels": [{"charges": "0/-1", "above_valence_band_eV": 0.03, "below_conduction_band_eV": 2.37, "kind": "shallow acceptor"}]}, "structure": {"origin_choice": 2, "cell": {"a": 4.236, "c": 9.983}, "sites": [["Ag", "2a", 0.75, 0.25, 0], ["La", "2c", 0.25, 0.25, 0.3838], ["O", "2b", 0.75, 0.25, 0.5], ["Te", "2c", 0.25, 0.25, 0.802]], "relaxed_in": "r²SCAN", "starting_structure": "a calculated one, made by putting other elements into a structure from the Materials Project or the Crystallography Open Database and relaxing it with the learned potential PET-OMat"}, "ground_state": {"method": "r²SCAN", "program": "our DFT code", "energy_above_hull_meV_per_atom": 0, "magnetic_order": "none"}, "notes_on_the_results": {"notes": ["VASP then ran HSE06 on two of the defect's structures and on the perfect cell, with the atoms held. Those are the states that were stable in r²SCAN or might become so, and the hybrid hasn't tested any other charge. The valence-band top is the perfect cell's highest level, moved by r²SCAN's step from its k-point to the true top, and the gap of 2.4 eV is HSE06's by our DFT code. These values leave out spin–orbit coupling, which narrows the ground state's gap by 0.23 eV.", "As the Fermi level rises through the gap, the defect's charge goes from 0 to −1. (0/−1) is shallow: no deeper state of its hole was found, and a hydrogen-like model with a calculated band mass of 0.71 free-electron masses binds it by roughly 0.025 eV. No positive state was found to be stable in the gap.", "Counting from the valence-band top, the study from r²SCAN's energies, in the same gap, has (0/−1) shallow, about 0.025 eV from the valence-band top by a hydrogen-like model.", "At a charge of −1, it has 4 O at 2.11 Å, where La had 4 O at 2.41 Å, and lies 0.8 Å off the site.", "In HSE06 some of the charge is in a band at a charge of 0, so that state is left out.", "Much of the conduction-band bottom lies on La, whose 4f levels r²SCAN misplaces, so the defect's levels are less sure than usual.", "These further numbers aren't settled. A state at a charge of 0 isn't counted, since some of the charge is in a band. If it is counted, then by HSE06's own states, at 0 and −1, (0/−1) lies 0.19 eV above the valence-band top. The energy of so spread a hole depends on the cell. At its one k-point, the perfect crystal's highest filled level lies 0.13 eV below the valence-band top, and the hole gains up to 0.12 eV by exchange with itself."], "on_the_method": {"known_error": "Only two deep acceptors' levels were checked, which were 0.06 and 0.13 eV deeper than measured."}}, "run_times": {"this_property": ["Our DFT code, r²SCAN single point (8 atoms, 64 k-points): 4 s on 4 vCPUs (AMD EPYC).", "Our DFT code, HSE06 single point with band energies (8 atoms, 64 k-points, bands at 2 k-points): 66 s on 16 vCPUs (Intel Xeon).", "Our DFT code, r²SCAN single point with band energies (8 atoms, 147 k-points, bands at 4 k-points): 6 s on 4 vCPUs (AMD EPYC).", "Our DFT code, r²SCAN DFPT Γ-point phonons, permittivity and Born charges with their ground state (8 atoms, 100 k-points, further k-points of its own for the field's response): 32 s on 16 vCPUs (AMD EPYC).", "pydefect, finite-size charge corrections, 7 runs: 2 to 4 s each on 4 vCPUs (AMD EPYC), summing to 24 s.", "Its runs, timed or not, include those on the perfect crystal, and the semilocal search for the defect's structures."]}}